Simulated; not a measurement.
{"formula": "SrLaAuSe2S", "space_group": "Cmcm", "property": "point defect", "of": {"defect": "Se vacancy"}, "method": {"name": "DD-RSH-CAM supercell at one k-point, with the atoms held where r²SCAN+rVV10 left them after a search in PBEsol, and corrected for its size", "program": "VASP 6.6.1, with our DFT code for the band gap and the permittivities, our DFT code for the step to the valence-band top, and pydefect 0.10.1 for the correction", "known_error": "Seven anion vacancies' levels were 0.2 eV from measured ones on average. Any check of this hybrid's levels against measurement, here or in the notes, used r²SCAN's step from the supercell's highest filled level to the valence-band top. None was repeated with the hybrid's own step, which is used here. That step is calculated in our DFT code, and is taken to be the same in VASP."}, "notes": ["Only the nearest neighbours are listed, so longer bonds may be left out.", "The remaining notes are on the crystal's structure and ground state.", "The gap in r²SCAN+rVV10 is typically 20 to 30% too narrow, by our tests."], "caution": "Some of these results are doubtful; see the notes after them.", "values": {"host_band_gap_eV": 2.34, "stable_charges": [2, 0], "further_charges_may_be_stable": true, "transition_levels": [{"charges": "+2/0", "above_valence_band_eV": 0.78, "below_conduction_band_eV": 1.56}]}, "structure": {"cell": {"a": 4.209, "b": 13.619, "c": 10.739}, "sites": [["Sr", "4c", 0, 0.2572, 0.25], ["La", "4a", 0, 0, 0], ["Au", "4c", 0, 0.5266, 0.25], ["Se", "8f", 0, 0.3492, 0.5653], ["S", "4c", 0, 0.9156, 0.25]], "relaxed_in": "r²SCAN+rVV10", "starting_structure": "a calculated one from the Open Quantum Materials Database"}, "ground_state": {"method": "r²SCAN+rVV10", "program": "our DFT code", "energy_above_hull_meV_per_atom": 78, "magnetic_order": "none"}, "notes_on_the_results": {"notes": ["Charges from +2 to 0 were calculated, in a supercell of 60 atoms whose images lie 10.7 Å apart. There, at one mean-value k-point, away from Γ, VASP relaxed seven defect structures with PBEsol, and then, with r²SCAN+rVV10, the best at each charge that the defect held. A relaxation stops, often at its first step in the second functional, once it is predicted to gain under 4 meV more in the first or 8 meV in the second, and that gain is counted. One that runs out of steps may have up to 50 meV left. The size correction (after Kumagai and Oba) uses a static permittivity taken as 14 to 25 by axis. In our DFT code's perturbation theory with r²SCAN a polar vibration is too near zero in frequency to fix the permittivity, and that vibration is taken as real and very soft.", "VASP then ran DD-RSH-CAM on three of the defect's structures and on the perfect cell, with the atoms held. Those are the states that were stable in r²SCAN or might become so, and the hybrid hasn't tested any other charge. The valence-band top is the perfect cell's highest level, moved by DD-RSH-CAM's own step from its k-point to the true top, and the gap of 2.3 eV is DD-RSH-CAM's by our DFT code. These values leave out spin–orbit coupling, which narrows the ground state's gap by 0.05 eV. The step from the perfect cell's highest filled level to the valence-band top is 0.25 eV, by two DD-RSH-CAM runs in our DFT code on r²SCAN+rVV10's structures: the perfect supercell at its one k-point, and the crystal's own cell on a k-mesh. Having only one k-point shifts that level, usually downwards through the exact exchange, and counting the step from it cancels that error. DD-RSH-CAM's share of exact exchange falls from 100% at short range to 14% at long range, which is the inverse of the crystal's electronic permittivity, and is half way between at 0.4 Å. Where a band edge is made of d levels whose shell isn't full, DD-RSH-CAM's gap can be far too wide: by 1 to 3 eV in the monoxides from MnO to NiO (Liu et al., 2020, J. Phys.: Condens. Matter 32, 015502). In our tests it is 0.7 eV too wide in TiO₂, whose shell is empty, and in LiCoO₂, whose cobalt has no moment, it is 6.5 eV where HSE06 gives 4.2.", "As the Fermi level rises through the gap, the defect's charge goes from +2 to 0. (+2/0) lies 0.78 eV above the valence-band top and 1.56 eV below the conduction-band bottom. It takes more than one electron at once (negative U), and there the charge +1 lies 0.14 eV higher. No negative state was found to be stable in the gap.", "Counting from the valence-band top, the study from r²SCAN+rVV10's energies, in HSE06's gap of 2.1 eV, has (+2/0) at 0.47 eV. That puts (+2/0) 1.62 eV below HSE06's conduction-band bottom.", "At a charge of +2, its nearest Au (at first 2.61 Å away) moves about 0.4 Å outwards, and its 2 nearest La (at first 3.02 Å away) move about 0.15 Å outwards. At a charge of 0, one Au atom nearby moves 1.1 Å towards the site, and then has 1 Se at 2.81 Å, 2 La at 3.05 Å, 2 S at 3.23 Å and 2 Sr at 3.30 Å.", "Much of the conduction-band bottom lies on La, whose 4f levels r²SCAN+rVV10 misplaces, so the defect's levels are less sure than usual. No run was made at a negative charge, since the search stops where PBEsol shows no level of the defect's own for more electrons, so such a state isn't ruled out."]}, "run_times": {"this_property": ["Our DFT code, r²SCAN DFPT permittivity and Born charges with their ground state (12 atoms, 81 k-points, further k-points of its own for the field's response): 72 s on 16 vCPUs (AMD EPYC).", "Our DFT code, RPA@r²SCAN dielectric matrix at one q-point with its ground state (12 atoms, 3 k-points, 1,284 empty bands, 150 eV screening cutoff): 48 s on 16 vCPUs (Intel Xeon).", "Our DFT code, DD-RSH-CAM single point (12 atoms, 48 k-points): 2.1 min on 16 vCPUs (Intel Xeon).", "Our DFT code, DD-RSH-CAM's screened stand-in single point with band energies (12 atoms, 48 k-points, bands at 1 k-point): 2.1 min on 16 vCPUs (Intel Xeon).", "Our DFT code, r²SCAN single point, 2 runs (12 atoms): 16 s (48 k-points) and 19 s (144 k-points) on 4 vCPUs (AMD EPYC).", "Our DFT code, r²SCAN single point with band energies, 2 runs (12 atoms, 48 k-points): 15 s (bands at 4 k-points) and 30 s (bands at 52 k-points) on 4 vCPUs (AMD EPYC).", "Our DFT code, HSE06 single point with band energies (12 atoms, 48 k-points, bands at 1 k-point): 2.7 min on 16 vCPUs (Intel Xeon).", "Our DFT code, r²SCAN single point with band energies (12 atoms, 96 k-points, bands at 4 k-points): 25 s on 4 vCPUs (Intel Xeon).", "Our DFT code, r²SCAN DFPT Γ-point phonons, permittivity and Born charges with their ground state (12 atoms, 81 k-points, further k-points of its own for the field's response): 54 s on 16 vCPUs (AMD EPYC).", "Our DFT code, r²SCAN DFPT Γ-point phonons with their ground state (12 atoms, 192 k-points): 2.1 min on 16 vCPUs (Intel Xeon).", "pydefect, finite-size charge corrections, 9 runs: 2 to 3 s each on 4 vCPUs (AMD EPYC), summing to 25 s.", "Our DFT code, DD-RSH-CAM single point of the perfect supercell for the step to the valence-band top (60 atoms, 1 k-point): 33 s on 16 vCPUs (Intel Xeon).", "Our DFT code, DD-RSH-CAM single point with band edges for the step to the valence-band top (12 atoms, 72 k-points): 32 s on 16 vCPUs (Intel Xeon).", "Its runs, timed or not, include those on the perfect crystal, and the semilocal search for the defect's structures."]}}